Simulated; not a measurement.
{"formula": "NH4Mg(HSO4)(SO4)·2H2O", "space_group": "P-1", "property": "band gap", "method": {"name": "HSE06, without phonons or spin–orbit coupling, but for the values that name the coupling", "program": "dft"}, "notes": ["Coordinates of k are in the reciprocal axes of the conventional cell."], "structure": {"cell": {"a": 7.002, "b": 7.661, "c": 8.239, "alpha": 85.36, "beta": 73.81, "gamma": 76.95}, "sites": [["N", "2i", 0.2429, 0.261, 0.4937], ["H", "2i", 0.117, 0.0424, 0.8308], ["H", "2i", 0.1195, 0.3005, 0.4449], ["H", "2i", 0.1978, 0.5814, 0.1188], ["H", "2i", 0.2149, 0.3172, 0.6099], ["H", "2i", 0.2612, 0.7847, 0.488], ["H", "2i", 0.2718, 0.1246, 0.5063], ["H", "2i", 0.3224, 0.9212, 0.8488], ["H", "2i", 0.3687, 0.2972, 0.412], ["H", "2i", 0.3908, 0.4578, 0.1584], ["Mg", "2i", 0.253, 0.2527, 0.992], ["S", "2i", 0.2006, 0.618, 0.7648], ["S", "2i", 0.2899, 0.8999, 0.2357], ["O", "2i", 0.0527, 0.7215, 0.9071], ["O", "2i", 0.0857, 0.8699, 0.2645], ["O", "2i", 0.1422, 0.6678, 0.6041], ["O", "2i", 0.2024, 0.4242, 0.797], ["O", "2i", 0.2474, 0.0443, 0.8511], ["O", "2i", 0.261, 0.4578, 0.1361], ["O", "2i", 0.3118, 0.0837, 0.1879], ["O", "2i", 0.3437, 0.8705, 0.4094], ["O", "2i", 0.4025, 0.6555, 0.7486], ["O", "2i", 0.4388, 0.7714, 0.1164]], "relaxed_in": "r²SCAN+rVV10", "starting_structure": "a calculated one from the Open Quantum Materials Database"}, "values": {"band_gap_eV": 7.46, "gap_type": "indirect", "valence_top_at": "zone-boundary point k = (0, 0, 0.5)", "conduction_bottom_at": "Γ", "least_direct_gap_eV": 7.5, "least_direct_gap_at": "Γ", "band_gap_with_spin_orbit_eV": 7.46}, "ground_state": {"method": "r²SCAN+rVV10", "program": "dft", "energy_above_hull_meV_per_atom": 0, "band_gap_eV": 6.14, "magnetic_order": "none"}, "notes_on_the_results": {"notes": ["Spin–orbit coupling doesn't change the gap in r²SCAN on this structure, and so is taken not to change HSE06's."], "on_the_method": {"known_error": "In our tests on 19 crystals other than halides to which it gave over 6 eV, HSE06 missed the measured gap, mostly an edge of absorption, by 0.65 eV on average, and was usually too narrow."}}, "run_times": {"this_property": ["HSE06 single point with band energies (46 atoms, 12 k-points, bands at 4 k-points): 16 s on 16 vCPUs (AMD EPYC).", "r²SCAN single point, 2 runs (46 atoms): 5 s (32 k-points) and 9 s (96 k-points) on 16 vCPUs (AMD EPYC).", "r²SCAN single point with band energies, 2 runs (46 atoms, 32 k-points): 6 s (bands at 14 k-points) and 34 s (bands at 120 k-points) on 16 vCPUs.", "r²SCAN+SOC single point with band energies (46 atoms, 32 k-points, with a search for the band edges over many further k-points): 43 s on 16 vCPUs (Intel Xeon).", "Together these used 30 vCPU-minutes.", "Of these, the runs added for a study of the band edges with spin–orbit coupling (methods run: r²SCAN, r²SCAN+SOC) used 26 vCPU-minutes.", "A calculation may also rest on runs that weren't added for it."]}}